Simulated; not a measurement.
{"material": "amorphous SiO₂/largely crystalline HfO₂ with an oxide layer of 50% Sc and 50% Tc", "family": "dipole layers between amorphous silica and largely crystalline hafnia", "design": {"dopant": "Sc", "codopant": "Tc", "share": 50}, "added_cations_1e14_per_cm2": {"Sc": 3.63, "Tc": 3.63}, "method": "Learned potentials made this structure. NEP89 quenched the two films, and PET-MAD relaxed them, and then, with every mass set to 25 u, melted the middle of the stack at 5000 K, held it at 3200 K for 4.5 ps, cooled it to 1400 K in 9 ps and then to 100 K, and relaxed it. r²SCAN at 500 eV (PAW, Γ point, dipole correction) then relaxed it for up to 12 steps, towards 0.12 eV/Å. Atoms tagged 0 stayed where the potentials put them, and those tagged 2 moved as one body. The undoped stacks' and crystalline oxides' values were calculated beforehand in the DFT code, with the same PAW files. A threshold shift is the vacuum step of a blank, which is the same stack with a layer of HfO₂, less this stack's. In trials with Tc alone, no chain of bonds joined the silica to the hafnia in 8 of 11 cells. The shift of such a cell is that of two separate faces with the oxide between them, and not of a bonded gate stack.", "check_against_measurements": "This method missed its check: for six elements, differences between mean shifts were 0.32 V off, where 0.25 was allowed and predicting no change gives 0.44. That supports a large change's direction, and not its size. The other quantities are unchecked. Measured with Sc alone, in other stacks: −0.05 V for a whole film of its oxide, with fixed charge taken out (Adachi et al., ECS Transactions 11(4), 157, 2007). No measured shift was compared for Tc.", "limits": "There is no silicon channel, gate metal or fixed charge, and the layer was put at the interface by hand. The potentials have no explicit long-range electrostatics. PET-MAD's energies favour large dipoles more than r²SCAN's do, so it probably exaggerates differences between layers. The slab's free faces can set its gap. The melt's height is fixed by an assumed volume for each oxide, which the added thickness mostly repeats.", "note": "This is one small glass. Its step scatters from glass to glass by 0.6 to 1.2 V, depending on the layer, so only the mean of many is a prediction. A state's shares are as the DFT code divides it among the atoms, and another division would give other shares.", "zero_of_the_shifts": "The blank only adds HfO₂ to HfO₂, which should shift nothing, yet its vacuum step lies 0.26 ± 0.05 V from that of the stack with no layer, for an unknown cause. So the zero of these shifts is unsure by about that much, and those from the blank were mostly more negative than the measured ones. This layer's mean shift is negative from the blank and positive from the stack with no layer, so the calculation doesn't show which way it moves a threshold.", "threshold_shift_of_all_cells_V": {"mean": -0.241, "standard_error": 0.084, "cells": 105, "mean_from_the_stack_with_no_layer": 0.039}, "left_out_of_the_mean_because": "the gap was under 0.2 eV", "r2SCAN": {"vacuum_step_hafnia_less_silica_eV": 0.067, "slab_gap_eV": 0.176, "highest_filled_state_shares": {"O": 0.95, "Si": 0.0, "Hf": 0.05, "Sc": 0.0, "Tc": 0.0}, "lowest_empty_state_shares": {"O": 0.48, "Si": 0.01, "Hf": 0.01, "Sc": 0.0, "Tc": 0.5}, "threshold_shift_V": -1.093, "largest_force_left_eV_per_angstrom": 0.084, "dopants": {"Sc": {"effective_coordination_number": 4.66, "oxygen_bond_angstrom": 2.052, "share_of_its_oxygens_on_Si": 0.13, "share_of_its_oxygens_on_Hf": 0.53}, "Tc": {"effective_coordination_number": 4.06, "oxygen_bond_angstrom": 1.746, "share_of_its_oxygens_on_Si": 0.17, "share_of_its_oxygens_on_Hf": 0.33}}, "Si_O_Si_bridges": 44, "oxygens_on_one_Si": 7, "O_O_bonds": 0}, "structure_from_the_learned_potentials": {"cell_angstrom": [10.5, 10.5, 31.0], "elements": "O Si O Si O O O O O O Si O Si O O O O Si O Si O O O Si O O Si O O O O Si Si Si O O Si O Si O O O O O O O Si Si Si O Si O Si Si O Si O O O O Si O Si Si O O O O O O Si O O Hf O O O O O O O Hf O O Hf O O Hf Hf Hf Hf O O O O O Hf O O O O O Hf O Hf Hf Hf O Hf O Hf Hf O O O Hf O Hf Hf O O O O Hf O O O O O O Hf O O Hf O O Hf O O Hf Hf O O O O O O O O O O Sc Sc Sc O O O O O Tc O O Tc Sc O Tc O O O O Tc O", "tags": "1000110001011011010110111001100111110001110011100010011110000100000001001121121222111222111222112121122121211221121121122122122221122211211222111111111111111111111111111111", "positions_angstrom": [[8.686, 4.689, 12.045], [8.499, 0.38, 6.706], [6.005, 5.307, 8.298], [9.253, 5.872, 7.241], [0.745, 5.671, 17.444], [6.825, 3.931, 10.382], [2.183, 1.842, 8.487], [8.112, 10.235, 8.149], [0.698, 2.908, 6.567], [6.788, 8.704, 9.292], [9.8, 2.844, 7.414], [0.078, 6.507, 11.933], [0.945, 1.346, 9.417], [5.594, 0.103, 7.68], [7.85, 0.758, 16.294], [0.991, 0.443, 10.623], [1.512, 9.627, 8.156], [4.732, 6.024, 12.831], [10.091, 1.973, 8.75], [8.036, 7.67, 9.596], [4.279, 3.986, 9.914], [7.318, 10.379, 5.694], [6.54, 0.825, 10.149], [3.866, 3.413, 11.384], [0.951, 1.226, 13.088], [7.854, 5.862, 6.409], [1.434, 7.113, 6.392], [8.522, 7.646, 13.077], [2.894, 8.367, 10.097], [1.994, 0.681, 6.126], [9.397, 4.352, 7.78], [9.752, 7.93, 11.984], [1.236, 10.134, 13.022], [1.619, 2.707, 13.019], [7.391, 6.454, 10.432], [4.25, 7.418, 12.156], [5.011, 2.874, 6.491], [5.503, 6.865, 6.191], [4.252, 7.87, 6.199], [6.276, 5.603, 12.555], [0.028, 9.206, 12.508], [4.8, 9.888, 11.213], [9.069, 6.907, 8.505], [4.816, 9.271, 5.483], [9.108, 8.377, 10.584], [2.352, 2.874, 11.536], [7.312, 5.162, 11.364], [2.5, 8.381, 8.547], [2.096, 2.129, 6.882], [8.59, 2.023, 6.684], [3.646, 8.796, 11.482], [5.71, 4.23, 5.91], [5.738, 3.947, 9.175], [10.054, 5.182, 12.788], [9.748, 5.787, 14.254], [5.66, 0.736, 11.561], [2.637, 2.842, 14.251], [1.685, 7.072, 8.011], [0.053, 6.23, 6.273], [9.991, 10.393, 6.4], [1.025, 9.971, 6.625], [4.817, 2.129, 11.667], [6.66, 10.376, 8.862], [6.28, 5.552, 6.697], [3.852, 8.416, 7.666], [5.303, 1.534, 5.609], [3.381, 3.003, 6.457], [5.571, 2.79, 8.036], [1.128, 8.597, 5.797], [2.634, 9.545, 12.463], [5.718, 0.02, 6.057], [2.946, 6.941, 5.706], [3.419, 3.13, 20.762], [9.908, 1.122, 21.293], [6.396, 9.181, 23.697], [6.087, 2.564, 20.318], [7.802, 1.275, 18.916], [6.393, 3.935, 23.698], [6.441, 0.596, 12.952], [8.146, 3.608, 25.509], [8.145, 8.86, 25.51], [4.643, 5.049, 23.992], [4.784, 0.748, 15.968], [9.76, 10.477, 19.539], [4.236, 0.077, 17.757], [9.894, 9.183, 23.694], [1.152, 1.166, 25.457], [8.144, 10.298, 23.984], [2.806, 5.19, 21.146], [2.779, 1.292, 21.298], [1.143, 0.059, 18.833], [9.897, 1.208, 23.503], [4.646, 1.166, 25.456], [2.892, 3.936, 23.699], [9.234, 2.938, 20.839], [4.674, 5.275, 21.908], [4.646, 10.296, 23.985], [3.99, 8.406, 18.246], [1.143, 3.606, 25.517], [2.976, 10.363, 19.757], [8.2, 5.378, 21.826], [6.395, 6.459, 23.507], [2.894, 7.712, 25.089], [0.974, 6.212, 20.205], [2.894, 2.46, 25.084], [9.958, 4.917, 20.906], [9.895, 2.462, 25.085], [6.088, 7.946, 20.811], [1.079, 8.939, 16.308], [1.14, 8.86, 25.511], [1.144, 5.047, 23.991], [4.707, 3.674, 18.948], [5.621, 10.329, 19.302], [2.897, 1.213, 23.497], [4.592, 0.026, 21.734], [6.392, 6.089, 21.304], [4.64, 3.606, 25.513], [2.157, 6.918, 18.782], [4.427, 8.797, 20.24], [9.898, 3.932, 23.698], [8.137, 1.17, 25.454], [3.323, 5.2, 19.15], [1.151, 6.419, 25.461], [1.143, 10.299, 23.984], [1.334, 9.672, 14.59], [2.899, 6.462, 23.504], [2.893, 9.187, 23.702], [9.894, 6.458, 23.507], [8.146, 6.418, 25.462], [1.15, 1.626, 20.075], [6.37, 0.792, 20.957], [6.393, 1.209, 23.498], [4.646, 8.856, 25.51], [6.396, 7.71, 25.089], [4.554, 6.198, 14.497], [1.143, 0.149, 21.942], [9.895, 7.715, 25.086], [4.679, 8.774, 15.424], [0.906, 3.821, 19.403], [6.393, 2.461, 25.082], [8.146, 5.048, 23.989], [4.645, 6.416, 25.466], [3.163, 7.321, 20.58], [3.892, 1.986, 18.132], [9.112, 5.036, 19.137], [7.606, 5.918, 15.584], [2.509, 7.301, 16.423], [3.911, 4.717, 12.382], [1.028, 8.539, 18.42], [1.558, 3.097, 16.888], [5.658, 3.003, 14.926], [6.067, 4.467, 16.161], [6.329, 1.186, 14.829], [3.651, 2.642, 15.921], [2.296, 10.418, 17.098], [8.127, 0.21, 21.744], [6.223, 5.022, 19.654], [7.452, 8.471, 15.15], [7.876, 9.14, 17.966], [4.31, 7.261, 16.021], [4.234, 4.308, 16.865], [5.576, 6.645, 16.972], [8.542, 0.151, 17.801], [7.775, 3.551, 19.213], [6.484, 3.397, 17.705], [0.399, 3.992, 17.798], [0.504, 3.904, 12.947], [1.157, 4.462, 21.981], [9.407, 3.149, 17.459], [10.261, 0.0, 17.094], [8.548, 7.194, 14.901], [9.855, 7.815, 15.914]]}, "structure_after_r2SCAN": {"cell_angstrom": [10.5, 10.5, 31.0], "elements": "O Si O Si O O O O O O Si O Si O O O O Si O Si O O O Si O O Si O O O O Si Si Si O O Si O Si O O O O O O O Si Si Si O Si O Si Si O Si O O O O Si O Si Si O O O O O O Si O O Hf O O O O O O O Hf O O Hf O O Hf Hf Hf Hf O O O O O Hf O O O O O Hf O Hf Hf Hf O Hf O Hf Hf O O O Hf O Hf Hf O O O O Hf O O O O O O Hf O O Hf O O Hf O O Hf Hf O O O O O O O O O O Sc Sc Sc O O O O O Tc O O Tc Sc O Tc O O O O Tc O", "tags": "1000110001011011010110111001100111110001110011100010011110000100000001001121121222111222111222112121122121211221121121122122122221122211211222111111111111111111111111111111", "positions_angstrom": [[8.586, 4.736, 12.08], [8.499, 0.38, 6.706], [6.005, 5.307, 8.298], [9.253, 5.872, 7.241], [0.475, 5.815, 17.197], [6.781, 3.938, 10.41], [2.183, 1.842, 8.487], [8.112, 10.235, 8.149], [0.698, 2.908, 6.567], [6.736, 8.698, 9.237], [9.8, 2.844, 7.414], [-0.024, 6.56, 11.807], [0.954, 1.385, 9.437], [5.594, 0.103, 7.68], [7.668, 0.74, 16.104], [1.008, 0.429, 10.607], [1.512, 9.627, 8.156], [4.628, 6.066, 12.787], [10.091, 1.973, 8.75], [7.99, 7.676, 9.545], [4.247, 4.041, 9.84], [7.318, 10.379, 5.694], [6.528, 0.865, 10.113], [3.765, 3.467, 11.282], [0.811, 1.342, 12.944], [7.854, 5.862, 6.409], [1.434, 7.113, 6.392], [8.45, 7.733, 12.974], [2.861, 8.365, 10.094], [1.994, 0.681, 6.126], [9.397, 4.352, 7.78], [9.672, 7.993, 11.888], [1.155, 10.256, 12.812], [1.517, 2.798, 12.865], [7.362, 6.468, 10.402], [4.176, 7.487, 12.153], [5.011, 2.874, 6.491], [5.503, 6.865, 6.191], [4.252, 7.87, 6.199], [6.176, 5.665, 12.518], [-0.012, 9.258, 12.342], [4.782, 9.915, 11.134], [9.069, 6.907, 8.505], [4.816, 9.271, 5.483], [9.028, 8.454, 10.496], [2.22, 2.968, 11.355], [7.235, 5.204, 11.361], [2.5, 8.381, 8.547], [2.096, 2.129, 6.882], [8.59, 2.023, 6.684], [3.611, 8.858, 11.452], [5.71, 4.23, 5.91], [5.738, 3.947, 9.175], [9.977, 5.282, 12.727], [9.721, 5.919, 14.189], [5.588, 0.795, 11.484], [2.603, 2.914, 14.016], [1.685, 7.072, 8.011], [0.053, 6.23, 6.273], [9.991, 10.393, 6.4], [1.025, 9.971, 6.625], [4.672, 2.146, 11.55], [6.66, 10.376, 8.862], [6.28, 5.552, 6.697], [3.852, 8.416, 7.666], [5.303, 1.534, 5.609], [3.381, 3.003, 6.457], [5.571, 2.79, 8.036], [1.128, 8.597, 5.797], [2.606, 9.683, 12.376], [5.718, 0.02, 6.057], [2.946, 6.941, 5.706], [3.184, 3.144, 20.512], [9.665, 1.129, 21.054], [6.134, 9.116, 23.4], [5.867, 2.628, 20.141], [7.591, 1.313, 18.698], [6.131, 3.87, 23.402], [6.363, 0.713, 12.872], [7.884, 3.544, 25.213], [7.884, 8.795, 25.214], [4.382, 4.984, 23.695], [4.615, 0.849, 15.737], [9.526, 10.475, 19.307], [4.035, 0.232, 17.529], [9.632, 9.118, 23.397], [0.89, 1.101, 25.16], [7.882, 10.232, 23.687], [2.546, 5.261, 20.941], [2.538, 1.309, 21.054], [0.925, 0.11, 18.629], [9.636, 1.143, 23.206], [4.384, 1.101, 25.16], [2.63, 3.871, 23.402], [8.998, 2.939, 20.569], [4.443, 5.252, 21.605], [4.384, 10.231, 23.688], [3.875, 8.5, 17.862], [0.881, 3.541, 25.22], [2.789, 10.448, 19.471], [7.898, 5.305, 21.536], [6.133, 6.394, 23.211], [2.632, 7.647, 24.792], [0.715, 6.235, 20.002], [2.632, 2.394, 24.787], [9.693, 4.924, 20.66], [9.633, 2.397, 24.788], [5.852, 7.988, 20.552], [0.924, 9.066, 16.098], [0.878, 8.794, 25.214], [0.883, 4.982, 23.695], [4.462, 3.748, 18.8], [5.388, 10.446, 19.071], [2.635, 1.148, 23.2], [4.337, -0.006, 21.474], [6.139, 6.12, 21.032], [4.378, 3.542, 25.216], [1.836, 6.907, 18.565], [4.232, 8.847, 19.931], [9.636, 3.866, 23.401], [7.876, 1.104, 25.158], [3.049, 5.244, 18.951], [0.889, 6.354, 25.164], [0.882, 10.234, 23.687], [1.2, 9.78, 14.39], [2.637, 6.397, 23.208], [2.631, 9.122, 23.405], [9.632, 6.393, 23.21], [7.885, 6.353, 25.166], [0.91, 1.683, 19.862], [6.116, 0.851, 20.796], [6.131, 1.144, 23.202], [4.384, 8.791, 25.214], [6.134, 7.645, 24.792], [4.427, 6.26, 14.44], [0.896, 0.096, 21.625], [9.633, 7.65, 24.79], [4.498, 8.82, 15.194], [0.623, 3.827, 19.035], [6.131, 2.396, 24.785], [7.885, 4.983, 23.693], [4.383, 6.351, 25.17], [2.928, 7.41, 20.274], [3.644, 2.144, 17.825], [8.852, 5.072, 18.907], [7.568, 5.921, 15.504], [2.364, 7.346, 16.222], [3.813, 4.777, 12.274], [0.868, 8.605, 18.195], [1.337, 3.288, 16.501], [5.504, 3.182, 14.791], [5.965, 4.586, 16.078], [6.208, 1.366, 14.716], [3.552, 2.834, 15.735], [2.093, 10.531, 16.891], [7.882, 0.198, 21.46], [5.984, 5.097, 19.344], [7.194, 8.414, 14.946], [7.644, 9.168, 17.826], [4.168, 7.378, 15.949], [4.099, 4.539, 16.7], [5.503, 6.85, 16.842], [8.337, 0.164, 17.629], [7.521, 3.585, 19.026], [6.253, 3.333, 17.515], [0.145, 4.099, 17.44], [0.439, 4.016, 12.86], [0.909, 4.419, 21.683], [9.157, 3.299, 17.06], [10.071, 0.067, 16.902], [8.417, 7.256, 14.803], [9.639, 7.98, 15.82]]}, "run_times": ["melt and quench of 2 cells with the learned potential PET-MAD, 64 runs (172 atoms): 2,296 to 7,483 s each on 4 vCPUs (AMD EPYC, Intel Xeon).", "r²SCAN relaxation, 128 runs (172 atoms): 174 to 1,281 s each on 16 vCPUs (AMD EPYC, Intel Xeon).", "HSE06 single point, 4 runs (172 atoms): 741 to 2,002 s each on 16 vCPUs (AMD EPYC, Intel Xeon)."]}